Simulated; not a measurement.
{"formula": "Sr2LaMn2O7", "space_group": "I4mm", "property": "relaxed structure and formation energy", "method": {"name": "r²SCAN+U (U = 1.7 eV on Mn)", "program": "dft", "known_error": "On oxides and halides with a U in our tests, it missed measured formation enthalpies by 0.03 eV per atom and volumes by 1% on average. Its competing phases and elements may have used any of our builds. Put on one zero, their energies agreed within 0.13 meV per atom in nine of ten, but about one magnetic run in fifty ended in another state."}, "notes": ["The hull is built from a list of measured and predicted phases of these elements, in the same method. Most of those were relaxed by a learned potential and then loosely by DFT, which in a few left the potential's cell as it was.", "The energies of the metals with a U, and of O₂, F₂ and Cl₂, each have a shift that is fitted to measured formation enthalpies.", "The states at the Fermi level are averaged over about 0.1 eV.", "A label such as Sr1 counts that element's sites, in the structure's order.", "The formation energy is relative to fcc Sr (ferromagnetic in r²SCAN, unlike the real metal; the moments lower that metal by about 8 meV per Sr atom), double hcp La, Mn's fitted energy and O₂'s fitted energy.", "The relaxed crystal is itself among the listed phases, one from the Materials Project.", "r²SCAN+U can choose the wrong magnetic order, or give one to a crystal that really has none."], "caution": "Some of these results are doubtful; see the notes after them.", "structure": {"cell": {"a": 3.877, "c": 20.011}, "sites": [["Sr", "2a", 0, 0, 0], ["Sr", "2a", 0, 0, 0.1762], ["La", "2a", 0, 0, 0.3636], ["Mn", "2a", 0, 0, 0.5828], ["Mn", "2a", 0, 0, 0.7755], ["O", "2a", 0, 0, 0.4811], ["O", "2a", 0, 0, 0.6811], ["O", "2a", 0, 0, 0.8759], ["O", "4b", 0, 0.5, 0.0835], ["O", "4b", 0, 0.5, 0.2813]], "relaxed_in": "r²SCAN+U (U = 1.7 eV on Mn)", "before_relaxation": {"source": "a calculated one from the Materials Project", "space_group": "Cm", "cell": {"a": 20.97, "b": 3.926, "c": 7.694, "beta": 100.57}, "sites": [["Sr", "2a", 0, 0, 0], ["Sr", "2a", 0.0001, 0, 0.4956], ["Sr", "2a", 0.1777, 0, 0.0865], ["Sr", "2a", 0.1777, 0, 0.5868], ["La", "2a", 0.3662, 0, 0.1816], ["La", "2a", 0.3665, 0, 0.6802], ["Mn", "2a", 0.5842, 0, 0.79], ["Mn", "2a", 0.585, 0, 0.2902], ["Mn", "2a", 0.7783, 0, 0.3873], ["Mn", "2a", 0.7781, 0, 0.8864], ["O", "2a", 0.0853, 0, 0.2902], ["O", "2a", 0.0848, 0, 0.7905], ["O", "2a", 0.2844, 0, 0.8879], ["O", "2a", 0.2851, 0, 0.3925], ["O", "2a", 0.4755, 0, 0.2348], ["O", "2a", 0.4816, 0, 0.7392], ["O", "2a", 0.585, 0, 0.0385], ["O", "2a", 0.5849, 0, 0.5421], ["O", "2a", 0.6843, 0, 0.8399], ["O", "2a", 0.6873, 0, 0.3415], ["O", "2a", 0.7846, 0, 0.1394], ["O", "2a", 0.7849, 0, 0.641], ["O", "2a", 0.8774, 0, 0.9335], ["O", "2a", 0.8789, 0, 0.4406]]}}, "values": {"formation_energy_eV_per_atom": -2.856, "energy_above_hull_meV_per_atom": 21, "band_gap_eV": 0.0, "states_at_fermi_level_per_eV_per_atom": 0.08, "unenhanced_sommerfeld_coefficient_mJ_per_K2_per_mol_of_atoms": 0.18, "density_g_per_cm3": 5.92, "volume_Å3_per_atom": 12.53, "magnetic_order": "ferromagnetic", "kind_of_order_is_decided_in_this_method": false, "net_moment_μB_per_formula_unit": 7.0, "dimensions_of_bonding": 3, "is_polar": true, "nearest_neighbours_Å": {"Mn–O": 1.89, "La–O": 2.35, "Sr–O": 2.48}, "neighbours": {"Sr1": "9 O (1 at 2.48, 4 at 2.56 and 4 at 2.77 Å)", "Sr2": "12 O (4 at 2.68, 4 at 2.74 and 4 at 2.86 Å) [SrO₁₂ cuboctahedron]", "La": "9 O (1 at 2.35, 4 at 2.54 and 4 at 2.75 Å)", "Mn1 and Mn2": "6 O at 1.89 to 2.03 Å [MnO₆ octahedron, angles 87 to 93°]", "O1": "1 Mn at 2.03 Å, 1 La at 2.35 Å and 4 Sr at 2.77 Å", "O2 and O4": "2 Mn at 1.89 to 1.97 Å (179 to 180° apart) and 4 Sr at 2.56 to 2.74 Å", "O3": "1 Mn at 2.01 Å, 1 Sr at 2.48 Å and 4 La at 2.75 Å", "O5": "2 Mn at 1.94 Å (173° apart), 2 La at 2.54 Å and 2 Sr at 2.86 Å"}, "shortest_distances_of_other_pairs_Å": {"Sr–Mn": 3.2, "La–Mn": 3.26, "Sr–Sr": 3.53, "Sr–La": 3.75, "Mn–Mn": 3.86, "La–La": 3.88}, "lowest_mixture_of_other_formulas": [{"formula": "Sr3LaMn2O8", "space_group": "Amm2", "share_of_atoms": 0.449, "formation_energy_eV_per_atom": -2.913, "structure_is_from": "the Materials Project"}, {"formula": "SrLa2Mn3O9", "space_group": "P-3c1", "share_of_atoms": 0.385, "formation_energy_eV_per_atom": -2.884, "structure_is_from": "Alexandria"}, {"formula": "Sr7Mn4O15", "space_group": "P2_1/c", "share_of_atoms": 0.167, "formation_energy_eV_per_atom": -2.709, "structure_is_from": "the Materials Project"}], "energy_above_that_mixture_meV_per_atom": 13}, "notes_on_the_results": {"notes": ["DFT reaches this structure both by itself and after a learned potential has taken the relaxation's first steps. No distortion of lower symmetry was looked for, except any that an order of spins or orbitals brings, so the crystal may be unstable against one.", "The crystal's relaxation began in space group Cm with 24 atoms in the primitive cell, and ended within 0.03 Å of the higher symmetry of space group I4mm.", "Through its 9 O, Sr1 shares faces with 5 Sr and 4 Mn, edges with 4 La, and corners with 8 Sr and 1 Mn. Through its 12 O, Sr2 shares faces with 5 Sr, 1 La and 8 Mn, and corners with 8 Sr and 4 La. Through its 9 O, La shares faces with 1 Sr, 4 La and 4 Mn, edges with 4 Sr, and corners with 4 Sr, 4 La and 1 Mn. Through its 6 O, Mn1 shares faces with 8 Sr, and corners with 1 La and 5 Mn (Mn–O–Mn 179 to 180°). Through its 6 O, Mn2 shares faces with 4 Sr and 4 La, and corners with 1 Sr and 5 Mn (Mn–O–Mn 173 to 180°).", "The crystal lies 21 meV per atom above another structure of this formula, one from the Materials Project in space group I4/mmm. That structure has a formation energy of −2.877 eV per atom and 12.5 Å³ per atom, and is listed with 12 atoms in its primitive cell. On its own mesh of k-points, that structure's gap is zero in r²SCAN+U (a full calculation may find another magnetic order, and a gap that differs by about 1 eV).", "The magnetic order is undecided, since the lowest states are too close to rank with confidence.", "Occupations of the d shells' natural orbitals, out of 1 for each spin, with U = 1.7 eV on Mn: Mn1, majority 1.00 × 3, 0.64, 0.62 and minority 0.24, 0.23, 0.11, 0.10 × 2; Mn2, majority 0.99 × 3, 0.69, 0.59 and minority 0.25, 0.22, 0.11 × 2, 0.10.", "The electrons with a U may settle in several states, and this is the lowest that a search found in this cell.", "The crystal comes out as a metal with its U, which suits insulators: a U favours moments, and an order of charges or orbitals that would open a gap can be missed."]}, "run_times": {"relaxation_and_ground_state": ["The learned potential PET-OMat, first guess at the structure, which DFT may not use (24 atoms): 11 s on 4 vCPUs (AMD EPYC).", "r²SCAN+U single point, 42 runs (spin-polarised): from 10 s (24 atoms, 36 k-points) to 1.9 min (24 atoms, 400 k-points) on 16 vCPUs, summing to 32 min.", "r²SCAN+U single point, 6 runs (24 atoms, 25 k-points, spin-polarised, light settings): 44 to 53 s each on 4 vCPUs (Intel Xeon), summing to 5.0 min.", "r²SCAN+U search for the lowest filling of the orbitals, 3 runs (24 atoms, 10 k-points, spin-polarised, light settings): 53 s to 4.4 min each on 4 vCPUs, summing to 8.3 min.", "r²SCAN+U relaxation, 11 runs (spin-polarised): from 59 s (24 atoms, 60 k-points, 7 steps) to 8.1 min (48 atoms, 75 k-points, 16 steps) on 16 vCPUs, summing to 38 min.", "r²SCAN+U single point with band energies, 3 runs (12 atoms, 675 k-points, spin-polarised): from 48 s (bands at 62 k-points) to 84 s (bands at 425 k-points) on 16 vCPUs (Intel Xeon), summing to 3.0 min.", "Together these used 20 vCPU-hours."]}}